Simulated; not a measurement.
{"formula": "Sc2Te3", "space_group": "R-3m", "property": "electric field gradients and quadrupole couplings", "method": {"name": "r²SCAN+rVV10", "program": "dft", "known_error": "In our tests on 74 crystals, 83 quadrupole couplings of various elements lay typically 10% from the measured ones, and within 25% four times in five, though small ones can be far off."}, "notes": ["The gradients are for atoms at rest. Vzz is the tensor's principal value of largest size. A coupling is the size of eQVzz/h, for the isotope's tabulated quadrupole moment Q (Stone, IAEA, INDC(NDS)-0833, 2021). A site's number counts its element's sites in the structure's order.", "Spin–orbit coupling is left out, which can move the gradients at and beside Te. In our tests it moved some heavy elements' by next to nothing, and Bi's in Bi₂Se₃ by over half.", "The remaining notes are on the crystal's structure and ground state.", "Without spin–orbit coupling, a narrow gap in r²SCAN+rVV10 of a compound of Sb, Te, Hg or Tl can be too wide as well as too narrow.", "With spin–orbit coupling a gap in r²SCAN+rVV10 is usually too narrow, so it needn't be nearer the real one than the gap without."], "structure": {"cell": {"a": 4.123, "c": 30.527}, "sites": [["Sc", "6c", 0, 0, 0.3956], ["Te", "3a", 0, 0, 0], ["Te", "6c", 0, 0, 0.2209]], "relaxed_in": "r²SCAN+rVV10", "starting_structure": "a calculated one from the Alexandria database"}, "values": {"sites": {"Sc": {"Vzz_1e21_V_per_m2": 0.44, "asymmetry": 0.0, "Vzz_axis": "along c", "isotope": "45Sc", "quadrupole_coupling_size_MHz": 2.34, "highest_NQR_line_MHz": 0.501}, "Te1": {"Vzz_1e21_V_per_m2": -1.0, "asymmetry": 0.0}, "Te2": {"Vzz_1e21_V_per_m2": 2.0, "asymmetry": 0.0}}}, "ground_state": {"method": "r²SCAN+rVV10", "program": "dft", "energy_above_hull_meV_per_atom": 58, "magnetic_order": "none"}, "notes_on_the_results": {"notes": ["The remaining notes are on the crystal's structure and ground state.", "The crystal lies 58 meV per atom above another structure of this formula, a measured one (COD 9008008) in space group Fddd."]}, "run_times": {"this_property": ["r²SCAN+rVV10 single point with electric field gradients (5 atoms, 338 k-points): 10 s on 4 vCPUs (AMD EPYC)."]}}